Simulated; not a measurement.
{"formula": "Rb3Ce2PaSe6", "space_group": "C2/m", "property": "orbital make-up of the electronic states", "method": {"name": "r²SCAN+rVV10, with Löwdin's projections of the states", "program": "our DFT code", "known_error": "In our tests on 61 crystals, our DFT code and VASP agreed within 0.05 eV on a centre and 1 point on a share nine times in ten, but another choice of orbitals often changes a share by 10 to 60% of itself, and typically moves a centre by 0.1 eV, or by 0.3 for an early metal's d and 0.7 for a metal's p."}, "notes": ["Our DFT code projects the states on free atoms' orbitals, made orthogonal by Löwdin's method, and our own script averages over energy, so counts and shares are approximate.", "A shell's centre is the mean energy of the middle 80% of its filled states, over all its element's atoms, and its marks are the means around their 10% and 90% points. Its count includes its share of the bonds, so a formally empty shell has one too.", "Energies are from the Fermi level, and states are counted down to −12 eV, or −17 for Rb 4p, Ce 5d, Pa 6d and Se 4p. A shell may have gaps between its marks, so its centre is a mean and needn't be a level. Weight in a distant band can pull a mark far out, and the centre too.", "In reality the 5f states of Pa are much changed by spin–orbit coupling and by correlation, which are left out, so their figures are only a rough guide.", "Densities of states are of both spins, and are converged to about 5%, except beside narrow peaks and in dips. Those at the Fermi level are averaged over about 0.1 eV, so beside a steep edge they take in its tail.", "The empty d shell of Rb isn't projected on, though those of Ca, Sr and Ba are. So the other atoms' figures take in part of that weight, and can read up to about a fifth higher than they would beside one of those three.", "The rest of the states lies in shells that aren't named, such as most elements' outer s, or in no orbital, as between the atoms. Most metals' empty p shells aren't projected on, so their neighbours' counts and shares take in part of that weight.", "The d shells of Ce and Pa are wide enough to take in part of the neighbours' states, so their weight in the filled states and at the Fermi level can be too high.", "These states are calculated without spin–orbit coupling, which would split Ce 4f, Rb 4p and Se 4p.", "The remaining notes are on the crystal's structure and ground state.", "Few compounds of Pa have been made, so a missing competing phase is likelier than usual.", "r²SCAN leaves the 4f electron of trivalent Ce at the Fermi level, which can make an insulator a metal. A partly filled 4f shell has several states in r²SCAN, and a calculation can end in one that is up to 0.1 eV per atom above the lowest.", "A partly filled 5f shell has several states in r²SCAN, and a calculation can end in one that is up to 0.1 eV per atom above the lowest, with another gap and another ranking of the magnetic orders.", "r²SCAN puts the filled 5f levels of protactinium too high and the empty ones too low, which can close a gap, and then makes its magnetic order unreliable.", "r²SCAN+rVV10 can give a metal moments that are too large, or that the real one lacks, and can choose the wrong order."], "caution": "The crystal's structure or ground state is in some doubt; see the notes after the results.", "structure": {"cell": {"a": 7.558, "b": 13.075, "c": 8.289, "beta": 107.69}, "sites": [["Rb", "2a", 0, 0, 0], ["Rb", "4g", 0, 0.3313, 0], ["Ce", "4h", 0, 0.1673, 0.5], ["Pa", "2d", 0, 0.5, 0.5], ["Se", "4i", 0.2425, 0, 0.7035], ["Se", "8j", 0.2306, 0.3378, 0.7039]], "relaxed_in": "r²SCAN+rVV10", "starting_structure": "a calculated one from the Alexandria database"}, "values": {"filled_shells": {"Rb 4p": {"electrons_per_atom": 6.0, "centre_eV": -12.72, "lower_mark_eV": -13.1, "upper_mark_eV": -12.5}, "Ce 5d": {"electrons_per_atom": 1.7, "centre_eV": null, "lower_mark_eV": null, "upper_mark_eV": -2.4}, "Ce 4f": {"electrons_per_atom": 1.3, "centre_eV": -0.91, "lower_mark_eV": -2.6, "upper_mark_eV": -0.5}, "Pa 6d": {"electrons_per_atom": 2.2, "centre_eV": null, "lower_mark_eV": null, "upper_mark_eV": -3.2}, "Pa 5f": {"electrons_per_atom": 1.9, "centre_eV": -1.1, "lower_mark_eV": -3.5, "upper_mark_eV": -0.1}, "Se 4p": {"electrons_per_atom": 4.8, "centre_eV": -3.77, "lower_mark_eV": -4.7, "upper_mark_eV": -3.0}}, "states_at_the_fermi_level_per_eV_per_atom": 0.54, "mean_states_per_eV_per_atom_in_ranges_from_the_fermi_level": {"−1.5 to 0 eV": 0.22, "−0.3 to 0 eV": 0.27, "0 to 0.3 eV": 1.15, "0 to 1.5 eV": 2.07}, "shares_at_the_fermi_level_percent": {"Ce 4f": 37, "Pa 5f": 30, "Ce 5d": 16, "Pa 6d": 8, "Se 4p": 3, "the rest": 5}, "states_at_the_fermi_level_per_eV_per_atom_of_its_element": {"Ce 5d": 0.52, "Ce 4f": 1.2, "Pa 6d": 0.52, "Pa 5f": 1.98, "Se 4p": 0.035}}, "ground_state": {"method": "r²SCAN+rVV10", "program": "our DFT code", "energy_above_hull_meV_per_atom": 18, "magnetic_order": "ferromagnetic", "kind_of_order_is_decided_in_this_method": false}, "notes_on_the_results": {"notes": ["Part of Ce 5d lies far down, among the s bands, which pull its lower mark down to −12.0 eV, and can pull its centre too, which comes out at −4.58 eV, so neither is given as a value.", "Part of Pa 6d lies far down, among the s bands, which pull its lower mark down to −13.8 eV, and can pull its centre too, which comes out at −5.23 eV, so neither is given as a value.", "Within 1.5 eV of the Fermi level the density of states, per eV and atom and averaged over about 0.1 eV, is highest (4.75) at +1.25 eV. It stays above half of that from +1.02 to +1.43 eV. Unaveraged, it is under 0.002, as in a gap or a very light band, from about −2.72 to −0.87 eV.", "The remaining notes are on the crystal's structure and ground state.", "The ground state's moments on protactinium are the spins alone, without the orbital moments that spin–orbit coupling brings. The real moments on protactinium, and their order, may be quite different, or they may vanish.", "The magnetic order is undecided, since an order that lay near or below parallel spins in rougher runs has no final run on this structure.", "A distortion to a lower symmetry shifts atoms by up to 0.02 Å, which is averaged out in the structure that is given."]}, "run_times": {"this_property": ["Our DFT code, r²SCAN+rVV10 single point with density of states, with its SCF unconverged (24 atoms, 60 k-points, 432-point k-mesh for the density of states, spin-polarised): 19 min on 16 vCPUs (Intel Xeon).", "Our DFT code, r²SCAN+rVV10 single point with density of states (24 atoms, 60 k-points, 432-point k-mesh for the density of states, spin-polarised): 60 min on 32 vCPUs (Intel Xeon).", "Together these used 37 vCPU-hours."]}}